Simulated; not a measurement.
{"material": "ScIr on InAs(001)", "family": "metallic compounds on III–V and II–VI semiconductors", "design": {"semiconductor": "InAs", "face": "(001)", "contact": "ScIr"}, "name": "ScIr on InAs(001)", "semiconductor": "InAs", "semiconductor_face": "(001)", "contact": "ScIr", "contact_structure": "relaxed from COD 1537629", "contact_space_group": "Pm-3m", "spin": "none, so any magnetic order is left out", "terminating_element": null, "segregated_element": null, "method": "Periodic cells of alternating semiconductor and contact, each with two interfaces and its own orientation of the contact, which takes the strain. The learned potential PET-MAD chose each cell's endings and arrangement. Our DFT code then relaxed all but the semiconductor's middle in r²SCAN (PAW, 480 eV). A barrier joins r²SCAN's Fermi level to the bulk's HSE06 band edges through the electrostatic potential in that middle, with spin–orbit coupling in the valence edge. It and the interface energy are means of the cell's two interfaces. The interface energy is against the bulk semiconductor and the strained contact, whose strain energy is the learned potential's, at the chemical potentials given, which are in the middle of any range that is left free, and against the pure element for any added atoms. That with no reservoir has each cell at the potentials that favour it least, of those that the two crystals allow. A relaxation has settled once its forces are under 0.12 eV/Å and the next step promises under 0.03 eV, or once they are under 0.35 eV/Å and two steps have gained under 0.03 eV.", "check_against_measurements": {"summary": "This method failed its comparison with measurements on such contacts. Against 47 published barriers of cleanly laid contacts on III–V crystals, nearly all pure metals and two on an antimony-covered face, it was 0.30 eV off (root mean square), and 0.19 eV too low on average. The difference between two contacts on one crystal was 0.22 eV off, which is worse than the 0.17 eV of predicting none, though the difference between two semiconductors under one metal did beat that. These compounds, the ordered alloys and interface energies are unchecked. So these values are this method's, and aren't known to be a real contact's.", "properties": {}}, "notes": ["arsenic's chemical potential is against its layers as r²SCAN relaxed them, which lie much further apart than in grey arsenic", "every interface is clean and at 0 K; the search lets the outer 3 to 4 Å of each crystal mix, which for a reactive metal can take up most or all of the contact, as that may be only 11 Å thick", "the search is short and can miss the lowest arrangement, and the barriers have no image lowering or band bending", "the k-mesh is shifted to leave out the zone's centre, so states at a band's very edge aren't sampled; a negative barrier means that the Fermi level lies in the band, and its size is rough", "VASP supplied the band edges' small steps from the k-mesh to the true extrema, and the spin–orbit shift"], "caution": "Some of these results are doubtful; see the notes after them.", "electron_barrier_eV": -0.63, "hole_barrier_eV": 0.88, "hse06_band_gap_eV": 0.25, "interface_energy_J_per_m2": 0.28, "interface_energy_with_no_reservoir_J_per_m2": 1.44, "values_are": "means over the cells", "cells_without_a_result": 0, "barrier_standard_error_eV": 0.08, "barrier_standard_error_is": "from these cells' scatter", "chemical_potentials_against_the_elements_eV": {"In": -0.39, "As": -0.39, "Sc": -1.14, "Ir": -1.14}, "cells": [{"contact_face": "(100)", "contact_strains_percent": [0.2, 0.2], "area_angstrom2": 93.3, "formula": "As47In40Ir36Sc47", "electron_barrier_eV": -0.5, "hole_barrier_eV": 0.75, "interface_energy_J_per_m2": 0.27, "k_mesh": [4, 4, 1], "largest_force_eV_per_angstrom": 0.07, "relaxation_settled": true, "thickest_mixed_layer_angstrom": 2.2, "contact_atoms": 83, "contact_atoms_over_3.6_angstrom_from_the_semiconductors": 53, "structure_from_the_learned_potential": {"lattice_angstrom": [[4.319, 8.638, 0.0], [-8.638, 4.319, 0.0], [-1.516, 5.461, 41.693]], "species": ["Sc", "Sc", "Sc", "Sc", "Sc", "Sc", "Sc", "Sc", "Sc", "Ir", "Ir", "Ir", "Ir", "Ir", "Ir", "Ir", "Ir", "Ir", "Sc", "Sc", "Sc", "Sc", "Sc", "Sc", "Sc", "Sc", "Sc", "As", "As", "As", "As", "As", "As", "In", "Sc", "In", "In", "In", "In", "As", "As", "As", "As", "As", "In", "In", "In", "In", "In", "As", "As", "As", "As", "As", "In", "In", "In", "In", "In", "As", "As", "As", "As", "As", "In", "In", "In", "In", "In", "As", "As", "As", "As", "As", "In", "In", "In", "In", "In", "As", "As", "As", "As", "As", "In", "In", "In", "In", "In", "As", "As", "As", "As", "As", "In", "In", "In", "In", "In", "As", "As", "As", "As", "As", "In", "In", "In", "In", "In", "Sc", "As", "As", "As", "As", "As", "As", "Sc", "Sc", "Sc", "Sc", "Sc", "Sc", "Sc", "Sc", "Sc", "Ir", "Ir", "Ir", "Ir", "Ir", "Ir", "Ir", "Ir", "Ir", "Sc", "Sc", "Sc", "Sc", "Sc", "Sc", "Sc", "Sc", "Sc", "Ir", "Ir", "Ir", "Ir", "Ir", "Ir", "Ir", "Ir", "Ir", "Sc", "Sc", "Sc", "Sc", "Sc", "Sc", "Sc", "Sc", "Sc", "Ir", "Ir", "Ir", "Ir", "Ir", "Ir", "Ir", "Ir", "Ir"], "cartesian_positions_angstrom": [[-3.196, 3.883, -18.418], [-1.746, 6.778, -18.392], [-0.319, 9.64, -18.364], [-6.09, 5.332, -18.358], [-0.321, 2.443, -18.344], [-3.209, 11.082, -18.34], [1.144, 5.34, -18.348], [-4.648, 8.232, -18.347], [2.565, 8.197, -18.33], [-3.916, 6.075, -16.812], [-2.518, 1.685, -16.743], [-1.035, 4.639, -16.725], [0.415, 7.531, -16.71], [-5.325, 3.144, -16.715], [-6.79, 7.501, -16.692], [-2.447, 8.889, -16.667], [-8.261, 4.608, -16.667], [-5.376, 10.383, -16.653], [-3.202, 3.93, -15.243], [-5.97, 5.341, -15.135], [-1.742, 6.722, -15.122], [-3.095, 11.029, -15.125], [-0.471, 2.505, -15.094], [1.082, 5.402, -15.064], [-4.584, 8.168, -15.055], [-0.33, 9.616, -14.987], [2.467, 8.227, -14.946], [-8.158, 4.604, -13.929], [-6.891, 7.529, -13.767], [-5.056, 10.328, -13.435], [-3.754, 5.964, -13.381], [-2.71, 2.078, -13.379], [0.004, 7.152, -13.125], [-2.217, 10.372, -12.186], [-4.069, 3.874, -11.824], [1.972, 6.527, -11.402], [-1.963, 6.531, -11.408], [-7.175, 6.53, -11.266], [-1.32, 2.032, -11.157], [-6.392, 4.15, -10.269], [-2.223, 8.734, -10.032], [2.095, 4.366, -9.899], [-2.175, 4.311, -9.911], [2.204, 8.577, -9.819], [-0.061, 8.692, -8.433], [-4.337, 8.647, -8.442], [-8.517, 4.2, -8.418], [-4.431, 4.353, -8.396], [0.025, 4.339, -8.275], [-0.01, 10.825, -6.898], [-4.33, 6.505, -6.907], [-4.29, 10.745, -6.866], [0.02, 2.092, -6.918], [-0.023, 6.541, -6.879], [2.16, 6.478, -5.344], [-2.16, 2.16, -5.344], [-2.16, 6.478, -5.344], [-2.16, 10.797, -5.344], [-6.478, 6.478, -5.344], [2.16, 8.638, -3.818], [-2.16, 4.319, -3.818], [-2.16, 8.638, -3.818], [-6.478, 4.319, -3.818], [2.16, 4.319, -3.818], [-4.319, 8.638, -2.29], [0.0, 0.0, -2.29], [0.0, 4.319, -2.29], [0.0, 8.638, -2.29], [-4.319, 4.319, -2.29], [-4.319, 10.797, -0.764], [0.0, 2.16, -0.764], [0.0, 6.478, -0.764], [-4.319, 2.16, -0.764], [-4.319, 6.478, -0.764], [-2.16, 6.478, 0.764], [-2.16, 10.797, 0.764], [-6.478, 6.478, 0.764], [2.16, 6.478, 0.764], [-2.16, 2.16, 0.764], [-2.16, 8.638, 2.29], [-6.478, 4.319, 2.29], [2.16, 4.319, 2.29], [2.16, 8.638, 2.29], [-2.16, 4.319, 2.29], [0.0, 4.319, 3.818], [0.0, 8.638, 3.818], [-4.319, 4.319, 3.818], [-4.319, 8.638, 3.818], [4.319, 8.638, 3.818], [0.0, 6.478, 5.344], [-4.319, 2.16, 5.344], [-4.319, 6.478, 5.344], [-4.319, 10.797, 5.344], [0.0, 2.16, 5.344], [-6.482, 6.406, 6.874], [2.185, 6.47, 6.805], [-2.165, 2.286, 6.808], [-2.194, 6.487, 6.89], [-2.145, 10.856, 6.875], [2.18, 8.728, 8.245], [2.066, 4.291, 8.324], [-2.202, 8.69, 8.383], [-6.366, 4.317, 8.569], [-2.38, 4.253, 8.606], [-0.061, 5.27, 9.511], [0.042, 8.063, 9.603], [-8.677, 4.331, 9.773], [-4.419, 8.656, 9.777], [-4.602, 4.392, 10.631], [-1.956, 2.948, 11.0], [-4.892, 10.828, 11.364], [-4.322, 7.009, 11.833], [0.203, 1.592, 11.912], [0.575, 8.854, 12.051], [-0.968, 5.369, 12.064], [-2.583, 10.204, 12.157], [-1.837, 7.843, 13.312], [-0.37, 10.942, 13.492], [1.148, 6.48, 13.5], [-3.295, 5.048, 13.514], [-4.755, 9.236, 13.599], [-3.392, 12.311, 13.604], [-6.214, 6.444, 13.636], [2.523, 9.388, 13.727], [-0.327, 3.546, 13.806], [-2.546, 10.053, 15.036], [0.278, 8.608, 15.122], [-1.126, 5.804, 15.158], [-5.461, 4.343, 15.158], [-2.579, 2.894, 15.178], [-3.96, 7.173, 15.189], [1.795, 4.319, 15.225], [3.196, 7.2, 15.225], [0.34, 1.421, 15.379], [-1.827, 7.923, 16.782], [-0.41, 10.777, 16.795], [1.023, 6.496, 16.831], [-3.266, 5.044, 16.836], [-4.684, 9.346, 16.846], [-3.265, 12.198, 16.861], [2.449, 9.347, 16.889], [-6.126, 6.475, 16.89], [-0.405, 3.616, 16.917], [-2.54, 10.06, 18.463], [0.306, 8.638, 18.488], [3.2, 7.185, 18.467], [-3.973, 7.198, 18.482], [-1.119, 5.772, 18.495], [1.771, 4.329, 18.473], [-5.423, 4.3, 18.456], [-2.573, 2.88, 18.462], [0.322, 1.432, 18.506], [-1.834, 7.912, 20.097], [1.043, 6.475, 20.097], [-4.711, 9.352, 20.083], [-3.273, 5.034, 20.093], [-0.396, 3.595, 20.106], [-6.151, 6.472, 20.094], [-0.394, 10.791, 20.085], [2.481, 9.352, 20.099], [-3.274, 12.229, 20.085], [-2.539, 10.071, 21.712], [0.321, 8.639, 21.728], [3.2, 7.201, 21.69], [-3.988, 7.186, 21.698], [-1.12, 5.75, 21.746], [1.756, 4.312, 21.71], [-5.423, 4.311, 21.694], [-2.552, 2.878, 21.694], [0.32, 1.44, 21.72]]}, "structure_relaxed_in_r2scan": {"lattice_angstrom": [[4.319, 8.638, 0.0], [-8.638, 4.319, 0.0], [-1.452, 5.435, 41.672]], "species": ["Sc", "Sc", "Sc", "Sc", "Sc", "Sc", "Sc", "Sc", "Sc", "Ir", "Ir", "Ir", "Ir", "Ir", "Ir", "Ir", "Ir", "Ir", "Sc", "Sc", "Sc", "Sc", "Sc", "Sc", "Sc", "Sc", "Sc", "As", "As", "As", "As", "As", "As", "In", "Sc", "In", "In", "In", "In", "As", "As", "As", "As", "As", "In", "In", "In", "In", "In", "As", "As", "As", "As", "As", "In", "In", "In", "In", "In", "As", "As", "As", "As", "As", "In", "In", "In", "In", "In", "As", "As", "As", "As", "As", "In", "In", "In", "In", "In", "As", "As", "As", "As", "As", "In", "In", "In", "In", "In", "As", "As", "As", "As", "As", "In", "In", "In", "In", "In", "As", "As", "As", "As", "As", "In", "In", "In", "In", "In", "Sc", "As", "As", "As", "As", "As", "As", "Sc", "Sc", "Sc", "Sc", "Sc", "Sc", "Sc", "Sc", "Sc", "Ir", "Ir", "Ir", "Ir", "Ir", "Ir", "Ir", "Ir", "Ir", "Sc", "Sc", "Sc", "Sc", "Sc", "Sc", "Sc", "Sc", "Sc", "Ir", "Ir", "Ir", "Ir", "Ir", "Ir", "Ir", "Ir", "Ir", "Sc", "Sc", "Sc", "Sc", "Sc", "Sc", "Sc", "Sc", "Sc", "Ir", "Ir", "Ir", "Ir", "Ir", "Ir", "Ir", "Ir", "Ir"], "cartesian_positions_angstrom": [[-3.282, 3.916, -18.383], [-1.831, 6.814, -18.372], [-0.4, 9.685, -18.331], [-6.152, 5.351, -18.315], [-0.394, 2.471, -18.324], [-3.273, 11.11, -18.299], [1.056, 5.369, -18.355], [-4.712, 8.253, -18.3], [2.487, 8.236, -18.318], [-3.987, 6.091, -16.77], [-2.586, 1.726, -16.723], [-1.12, 4.665, -16.744], [0.322, 7.568, -16.732], [-5.415, 3.178, -16.671], [-6.879, 7.51, -16.689], [-2.518, 8.936, -16.656], [-8.316, 4.635, -16.687], [-5.469, 10.42, -16.68], [-3.255, 3.988, -15.218], [-6.048, 5.37, -15.068], [-1.817, 6.776, -15.122], [-3.271, 11.018, -15.053], [-0.515, 2.529, -15.08], [0.982, 5.429, -15.152], [-4.657, 8.276, -14.973], [-0.397, 9.698, -14.968], [2.378, 8.209, -14.993], [-8.29, 4.6, -13.978], [-6.928, 7.678, -13.79], [-4.461, 9.916, -12.846], [-3.786, 5.979, -13.32], [-2.71, 2.098, -13.41], [0.075, 7.169, -13.164], [-2.052, 10.573, -12.005], [-4.037, 3.843, -11.824], [2.124, 6.501, -11.514], [-1.917, 6.528, -11.439], [-7.154, 6.547, -11.322], [-1.304, 2.006, -11.196], [-6.375, 4.215, -10.184], [-2.132, 8.722, -10.005], [2.105, 4.372, -9.908], [-2.136, 4.295, -9.906], [2.224, 8.536, -9.848], [-0.014, 8.649, -8.432], [-4.3, 8.629, -8.492], [-8.517, 4.188, -8.435], [-4.372, 4.349, -8.393], [0.056, 4.316, -8.288], [0.001, 10.806, -6.884], [-4.322, 6.506, -6.889], [-4.291, 10.727, -6.862], [0.014, 2.075, -6.893], [-0.012, 6.513, -6.85], [2.16, 6.478, -5.344], [-2.16, 2.16, -5.344], [-2.16, 6.478, -5.344], [-2.16, 10.797, -5.344], [-6.478, 6.478, -5.344], [2.16, 8.638, -3.818], [-2.16, 4.319, -3.818], [-2.16, 8.638, -3.818], [-6.478, 4.319, -3.818], [2.16, 4.319, -3.818], [-4.319, 8.638, -2.29], [0.0, 0.0, -2.29], [0.0, 4.319, -2.29], [0.0, 8.638, -2.29], [-4.319, 4.319, -2.29], [-4.319, 10.797, -0.764], [0.0, 2.16, -0.764], [0.0, 6.478, -0.764], [-4.319, 2.16, -0.764], [-4.319, 6.478, -0.764], [-2.16, 6.478, 0.764], [-2.16, 10.797, 0.764], [-6.478, 6.478, 0.764], [2.16, 6.478, 0.764], [-2.16, 2.16, 0.764], [-2.16, 8.638, 2.29], [-6.478, 4.319, 2.29], [2.16, 4.319, 2.29], [2.16, 8.638, 2.29], [-2.16, 4.319, 2.29], [0.0, 4.319, 3.818], [0.0, 8.638, 3.818], [-4.319, 4.319, 3.818], [-4.319, 8.638, 3.818], [4.319, 8.638, 3.818], [0.0, 6.478, 5.344], [-4.319, 2.16, 5.344], [-4.319, 6.478, 5.344], [-4.319, 10.797, 5.344], [0.0, 2.16, 5.344], [-6.48, 6.408, 6.897], [2.191, 6.44, 6.831], [-2.161, 2.257, 6.826], [-2.192, 6.474, 6.908], [-2.148, 10.861, 6.9], [2.209, 8.697, 8.236], [2.061, 4.277, 8.346], [-2.228, 8.69, 8.369], [-6.349, 4.322, 8.585], [-2.436, 4.251, 8.539], [-0.118, 5.272, 9.454], [0.033, 8.057, 9.571], [-8.663, 4.34, 9.814], [-4.424, 8.651, 9.824], [-4.599, 4.398, 10.691], [-1.902, 2.989, 10.972], [-4.879, 10.823, 11.389], [-4.295, 7.002, 11.867], [0.212, 1.604, 11.935], [0.555, 8.846, 12.008], [-0.949, 5.331, 11.986], [-2.578, 10.177, 12.188], [-1.824, 7.807, 13.37], [-0.365, 10.903, 13.579], [1.085, 6.48, 13.586], [-3.259, 5.045, 13.589], [-4.774, 9.236, 13.658], [-3.388, 12.322, 13.63], [-6.216, 6.449, 13.675], [2.501, 9.378, 13.737], [-0.344, 3.565, 13.825], [-2.568, 10.073, 15.114], [0.283, 8.621, 15.206], [-1.144, 5.794, 15.254], [-5.453, 4.332, 15.2], [-2.582, 2.892, 15.242], [-3.979, 7.179, 15.237], [1.775, 4.325, 15.267], [3.184, 7.198, 15.249], [0.323, 1.425, 15.368], [-1.842, 7.924, 16.83], [-0.415, 10.787, 16.854], [1.024, 6.492, 16.894], [-3.282, 5.047, 16.89], [-4.709, 9.346, 16.886], [-3.282, 12.214, 16.885], [2.449, 9.347, 16.928], [-6.148, 6.476, 16.92], [-0.409, 3.615, 16.96], [-2.556, 10.064, 18.475], [0.299, 8.639, 18.512], [3.192, 7.186, 18.495], [-3.991, 7.197, 18.5], [-1.127, 5.771, 18.523], [1.76, 4.327, 18.502], [-5.439, 4.306, 18.479], [-2.579, 2.88, 18.492], [0.31, 1.432, 18.516], [-1.844, 7.914, 20.117], [1.034, 6.478, 20.131], [-4.726, 9.355, 20.103], [-3.284, 5.036, 20.12], [-0.406, 3.597, 20.138], [-6.165, 6.477, 20.117], [-0.403, 10.794, 20.106], [2.471, 9.355, 20.131], [-3.286, 12.235, 20.099], [-2.56, 10.073, 21.709], [0.316, 8.636, 21.751], [3.192, 7.204, 21.71], [-4.003, 7.194, 21.714], [-1.128, 5.752, 21.758], [1.747, 4.314, 21.725], [-5.443, 4.318, 21.7], [-2.561, 2.876, 21.722], [0.31, 1.441, 21.728]]}}, {"contact_face": "(100)", "contact_strains_percent": [-4.9, -4.9], "area_angstrom2": 37.3, "formula": "As16In14Ir16Sc20", "electron_barrier_eV": -0.78, "hole_barrier_eV": 1.03, "interface_energy_J_per_m2": 0.05, "k_mesh": [4, 4, 1], "largest_force_eV_per_angstrom": 0.074, "relaxation_settled": true, "thickest_mixed_layer_angstrom": 0.0, "contact_atoms": 36, "contact_atoms_over_3.6_angstrom_from_the_semiconductors": 24, "structure_from_the_learned_potential": {"lattice_angstrom": [[4.319, 4.319, 0.0], [-4.319, 4.319, 0.0], [2.155, -2.146, 39.041]], "species": ["Ir", "Ir", "Ir", "Ir", "Sc", "Sc", "Sc", "Sc", "As", "As", "In", "In", "As", "As", "In", "In", "As", "As", "In", "In", "As", "As", "In", "In", "As", "As", "In", "In", "As", "As", "In", "In", "As", "As", "In", "In", "As", "As", "Sc", "Sc", "Sc", "Sc", "Ir", "Ir", "Ir", "Ir", "Sc", "Sc", "Sc", "Sc", "Ir", "Ir", "Ir", "Ir", "Sc", "Sc", "Sc", "Sc", "Ir", "Ir", "Ir", "Ir", "Sc", "Sc", "Sc", "Sc"], "cartesian_positions_angstrom": [[-2.161, 4.31, -13.622], [2.158, 4.31, -13.622], [-0.001, 6.47, -13.51], [-0.001, 2.151, -13.51], [-0.003, 4.31, -11.923], [2.157, 6.467, -11.923], [-2.161, 6.47, -11.923], [-4.318, 4.31, -11.923], [2.16, 4.313, -10.079], [-2.159, 4.313, -10.079], [-4.317, 4.315, -8.382], [0.002, 4.316, -8.382], [0.001, 2.156, -6.899], [0.001, 6.476, -6.899], [-2.16, 2.16, -5.344], [2.16, 2.16, -5.344], [-2.16, 4.319, -3.818], [2.16, 4.319, -3.818], [4.319, 4.319, -2.29], [0.0, 4.319, -2.29], [0.0, 2.16, -0.764], [0.0, 6.478, -0.764], [-2.16, 2.16, 0.764], [2.16, 2.16, 0.764], [-2.16, 4.319, 2.29], [2.16, 4.319, 2.29], [4.319, 4.319, 3.818], [0.0, 4.319, 3.818], [0.0, 2.16, 5.344], [0.0, 6.478, 5.344], [2.159, 6.482, 6.845], [-2.16, 6.482, 6.845], [2.16, 4.322, 8.403], [-2.159, 4.322, 8.403], [0.001, 4.33, 9.882], [0.001, 0.011, 9.882], [-0.002, 2.166, 11.582], [-0.002, 6.485, 11.582], [-2.16, 2.164, 13.424], [2.158, 2.165, 13.424], [-0.003, 4.325, 13.426], [-0.002, 0.004, 13.426], [2.155, 4.326, 15.015], [-2.164, 4.326, 15.016], [-0.005, 2.167, 15.124], [-0.005, 6.486, 15.124], [-0.003, 4.324, 16.868], [2.156, 2.164, 16.866], [-2.163, 2.164, 16.866], [-0.003, 0.005, 16.868], [-0.003, 6.484, 18.565], [2.156, 4.325, 18.551], [-2.162, 4.325, 18.551], [-0.003, 2.165, 18.566], [-0.003, 4.323, 20.273], [2.157, 2.164, 20.272], [-2.162, 2.164, 20.272], [-0.003, 0.004, 20.273], [-0.003, 6.484, 21.979], [2.156, 4.324, 21.992], [-2.162, 4.324, 21.992], [-0.003, 2.165, 21.979], [-0.004, 4.324, 23.68], [2.156, 2.164, 23.678], [-2.163, 2.164, 23.678], [-0.004, 0.004, 23.68]]}, "structure_relaxed_in_r2scan": {"lattice_angstrom": [[4.319, 4.319, 0.0], [-4.319, 4.319, 0.0], [2.155, -2.152, 38.919]], "species": ["Ir", "Ir", "Ir", "Ir", "Sc", "Sc", "Sc", "Sc", "As", "As", "In", "In", "As", "As", "In", "In", "As", "As", "In", "In", "As", "As", "In", "In", "As", "As", "In", "In", "As", "As", "In", "In", "As", "As", "In", "In", "As", "As", "Sc", "Sc", "Sc", "Sc", "Ir", "Ir", "Ir", "Ir", "Sc", "Sc", "Sc", "Sc", "Ir", "Ir", "Ir", "Ir", "Sc", "Sc", "Sc", "Sc", "Ir", "Ir", "Ir", "Ir", "Sc", "Sc", "Sc", "Sc"], "cartesian_positions_angstrom": [[-2.159, 4.316, -13.584], [2.16, 4.316, -13.584], [0.001, 6.476, -13.531], [0.001, 2.157, -13.531], [0.0, 4.317, -11.964], [2.16, 6.476, -11.946], [-2.158, 6.477, -11.946], [-4.317, 4.317, -11.964], [2.161, 4.318, -10.034], [-2.158, 4.318, -10.034], [-4.318, 4.318, -8.384], [0.001, 4.318, -8.384], [-0.0, 2.159, -6.862], [-0.0, 6.478, -6.862], [-2.16, 2.16, -5.344], [2.16, 2.16, -5.344], [-2.16, 4.319, -3.818], [2.16, 4.319, -3.818], [4.319, 4.319, -2.29], [0.0, 4.319, -2.29], [0.0, 2.16, -0.764], [0.0, 6.478, -0.764], [-2.16, 2.16, 0.764], [2.16, 2.16, 0.764], [-2.16, 4.319, 2.29], [2.16, 4.319, 2.29], [4.319, 4.319, 3.818], [0.0, 4.319, 3.818], [0.0, 2.16, 5.344], [0.0, 6.478, 5.344], [2.16, 6.479, 6.877], [-2.16, 6.479, 6.877], [2.157, 4.32, 8.397], [-2.162, 4.32, 8.397], [-0.003, 4.323, 9.922], [-0.003, 0.004, 9.922], [-0.001, 2.163, 11.576], [-0.001, 6.482, 11.576], [-2.162, 2.164, 13.496], [2.156, 2.164, 13.496], [-0.003, 4.324, 13.513], [-0.003, 0.004, 13.513], [2.156, 4.324, 15.081], [-2.163, 4.324, 15.081], [-0.004, 2.165, 15.135], [-0.004, 6.484, 15.135], [-0.004, 4.324, 16.895], [2.156, 2.164, 16.892], [-2.163, 2.164, 16.892], [-0.004, 0.005, 16.895], [-0.004, 6.484, 18.548], [2.155, 4.324, 18.542], [-2.164, 4.324, 18.542], [-0.004, 2.165, 18.548], [-0.004, 4.324, 20.24], [2.155, 2.165, 20.241], [-2.164, 2.165, 20.241], [-0.004, 0.005, 20.24], [-0.004, 6.484, 21.932], [2.155, 4.324, 21.939], [-2.164, 4.324, 21.939], [-0.004, 2.165, 21.932], [-0.004, 4.324, 23.584], [2.155, 2.165, 23.582], [-2.164, 2.165, 23.582], [-0.004, 0.005, 23.584]]}}, {"contact_face": "(110)", "contact_strains_percent": [0.9, -4.9], "area_angstrom2": 56.0, "formula": "As28In24Ir19Sc24", "electron_barrier_eV": -0.62, "hole_barrier_eV": 0.87, "interface_energy_J_per_m2": 0.51, "rough_electron_barriers_at_the_semiconductors_upper_and_lower_faces_from_the_field_in_its_middle_eV": [-0.84, -0.4], "k_mesh": [6, 4, 1], "largest_force_eV_per_angstrom": 0.065, "relaxation_settled": true, "thickest_mixed_layer_angstrom": 2.4, "contact_atoms": 43, "contact_atoms_over_3.6_angstrom_from_the_semiconductors": 19, "structure_from_the_learned_potential": {"lattice_angstrom": [[4.319, 4.319, 0.0], [-8.638, 4.319, 0.0], [-3.722, -1.054, 38.475]], "species": ["Sc", "Sc", "Sc", "Ir", "Ir", "Sc", "Ir", "Ir", "As", "As", "Sc", "Sc", "Sc", "Ir", "As", "As", "In", "In", "In", "As", "As", "As", "In", "In", "In", "As", "As", "As", "In", "In", "In", "As", "As", "As", "In", "In", "In", "As", "As", "As", "In", "In", "In", "As", "As", "As", "In", "In", "In", "As", "As", "As", "In", "In", "In", "As", "As", "As", "In", "In", "Sc", "In", "As", "As", "Sc", "As", "Ir", "Sc", "Sc", "Sc", "Ir", "Ir", "Ir", "Ir", "Ir", "Sc", "Sc", "Sc", "Sc", "Ir", "Ir", "Ir", "Ir", "Sc", "Sc", "Sc", "Sc", "Ir", "Ir", "Ir", "Ir", "Sc", "Sc", "Sc", "Sc"], "cartesian_positions_angstrom": [[-2.299, 4.013, -16.61], [-5.497, 7.225, -16.376], [-7.796, 5.158, -16.36], [-1.78, 1.386, -16.5], [-5.019, 4.556, -16.498], [-0.137, 6.201, -16.227], [0.398, 3.539, -16.352], [-2.855, 6.812, -16.376], [-3.455, 5.228, -14.547], [1.645, 2.337, -14.12], [2.078, 4.922, -14.118], [-6.077, 3.869, -14.091], [-0.896, 3.466, -13.96], [-4.412, 7.219, -13.442], [-0.241, 6.068, -13.17], [0.02, 0.963, -12.646], [-2.57, 6.475, -11.55], [-2.448, 2.144, -11.417], [-5.931, 6.478, -11.324], [-2.228, 4.345, -10.002], [-6.364, 4.266, -9.943], [2.102, 4.314, -9.912], [-8.605, 4.364, -8.452], [-0.058, 4.293, -8.401], [-4.3, 4.291, -8.32], [-4.308, 6.511, -6.907], [-0.008, 2.154, -6.887], [-0.0, 6.436, -6.871], [-2.16, 2.16, -5.344], [-2.16, 6.478, -5.344], [2.16, 2.16, -5.344], [-2.16, 4.319, -3.818], [-6.478, 4.319, -3.818], [2.16, 4.319, -3.818], [-4.319, 8.638, -2.29], [0.0, 4.319, -2.29], [-4.319, 4.319, -2.29], [0.0, 2.16, -0.764], [-4.319, 2.16, -0.764], [-4.319, 6.478, -0.764], [-2.16, 6.478, 0.764], [-6.478, 6.478, 0.764], [-2.16, 2.16, 0.764], [-6.478, 4.319, 2.29], [2.16, 4.319, 2.29], [-2.16, 4.319, 2.29], [0.0, 4.319, 3.818], [-4.319, 4.319, 3.818], [0.0, 0.0, 3.818], [-4.319, 2.16, 5.344], [-4.319, 6.478, 5.344], [0.0, 2.16, 5.344], [-6.467, 6.516, 6.824], [-2.165, 2.107, 6.832], [-2.164, 6.479, 6.872], [-2.138, 4.237, 8.363], [-6.538, 4.399, 8.466], [1.901, 4.309, 8.548], [-4.225, 4.027, 9.916], [-0.275, 0.626, 10.072], [-6.164, 6.495, 10.142], [-0.378, 3.867, 10.276], [-3.53, 6.67, 10.653], [-3.281, 2.458, 12.189], [-1.682, 7.167, 12.593], [-6.617, 5.614, 12.595], [-4.515, 7.874, 12.714], [-0.616, 1.947, 12.77], [1.523, 4.121, 12.8], [-3.906, 5.044, 12.846], [-1.175, 4.601, 12.862], [-2.755, 6.21, 15.017], [2.675, 5.092, 15.064], [0.466, 2.984, 15.104], [-4.93, 4.035, 15.157], [-7.6, 4.577, 15.038], [-0.046, 5.693, 15.055], [-5.473, 6.731, 15.066], [-2.236, 3.479, 15.085], [-1.142, 4.584, 17.384], [-4.371, 7.814, 17.364], [-3.275, 2.399, 17.402], [-6.546, 5.664, 17.387], [-1.677, 7.275, 17.409], [-0.594, 1.876, 17.418], [-3.829, 5.119, 17.399], [1.566, 4.037, 17.415], [-2.783, 6.195, 19.703], [2.642, 5.107, 19.774], [-4.898, 4.063, 19.73], [0.474, 2.973, 19.766], [-7.624, 4.596, 19.676], [-2.223, 3.498, 19.737], [-5.469, 6.731, 19.703], [-0.047, 5.667, 19.691]]}, "structure_relaxed_in_r2scan": {"lattice_angstrom": [[4.319, 4.319, 0.0], [-8.638, 4.319, 0.0], [-3.817, -1.149, 38.493]], "species": ["Sc", "Sc", "Sc", "Ir", "Ir", "Sc", "Ir", "Ir", "As", "As", "Sc", "Sc", "Sc", "Ir", "As", "As", "In", "In", "In", "As", "As", "As", "In", "In", "In", "As", "As", "As", "In", "In", "In", "As", "As", "As", "In", "In", "In", "As", "As", "As", "In", "In", "In", "As", "As", "As", "In", "In", "In", "As", "As", "As", "In", "In", "In", "As", "As", "As", "In", "In", "Sc", "In", "As", "As", "Sc", "As", "Ir", "Sc", "Sc", "Sc", "Ir", "Ir", "Ir", "Ir", "Ir", "Sc", "Sc", "Sc", "Sc", "Ir", "Ir", "Ir", "Ir", "Sc", "Sc", "Sc", "Sc", "Ir", "Ir", "Ir", "Ir", "Sc", "Sc", "Sc", "Sc"], "cartesian_positions_angstrom": [[-2.204, 4.046, -16.62], [-5.407, 7.285, -16.465], [-7.696, 5.189, -16.428], [-1.671, 1.438, -16.482], [-4.94, 4.582, -16.515], [-0.049, 6.231, -16.266], [0.496, 3.582, -16.437], [-2.764, 6.81, -16.432], [-3.398, 5.253, -14.581], [1.81, 2.367, -14.218], [2.103, 4.944, -14.104], [-5.994, 3.863, -14.146], [-0.729, 3.355, -14.027], [-4.454, 7.095, -13.381], [-0.285, 6.012, -13.168], [0.159, 0.844, -12.859], [-2.548, 6.446, -11.551], [-2.382, 2.238, -11.525], [-6.048, 6.442, -11.309], [-2.279, 4.347, -9.928], [-6.428, 4.241, -9.887], [2.067, 4.36, -9.948], [-8.674, 4.365, -8.452], [-0.068, 4.301, -8.424], [-4.348, 4.29, -8.299], [-4.327, 6.518, -6.875], [-0.014, 2.16, -6.869], [-0.006, 6.431, -6.841], [-2.16, 2.16, -5.344], [-2.16, 6.478, -5.344], [2.16, 2.16, -5.344], [-2.16, 4.319, -3.818], [-6.478, 4.319, -3.818], [2.16, 4.319, -3.818], [-4.319, 8.638, -2.29], [0.0, 4.319, -2.29], [-4.319, 4.319, -2.29], [0.0, 2.16, -0.764], [-4.319, 2.16, -0.764], [-4.319, 6.478, -0.764], [-2.16, 6.478, 0.764], [-6.478, 6.478, 0.764], [-2.16, 2.16, 0.764], [-6.478, 4.319, 2.29], [2.16, 4.319, 2.29], [-2.16, 4.319, 2.29], [0.0, 4.319, 3.818], [-4.319, 4.319, 3.818], [0.0, 0.0, 3.818], [-4.319, 2.16, 5.344], [-4.319, 6.478, 5.344], [0.0, 2.16, 5.344], [-6.459, 6.549, 6.842], [-2.162, 2.117, 6.865], [-2.16, 6.54, 6.888], [-2.085, 4.304, 8.312], [-6.515, 4.441, 8.458], [1.915, 4.318, 8.512], [-4.181, 4.059, 9.844], [-0.256, 0.629, 10.078], [-6.172, 6.553, 10.205], [-0.425, 3.932, 10.331], [-3.534, 6.687, 10.707], [-3.276, 2.548, 11.979], [-1.668, 7.132, 12.696], [-6.627, 5.688, 12.61], [-4.632, 7.839, 12.745], [-0.644, 1.914, 12.734], [1.417, 4.206, 12.832], [-3.946, 5.036, 12.891], [-1.302, 4.565, 12.912], [-2.805, 6.169, 15.069], [2.617, 5.084, 15.06], [0.433, 2.923, 15.09], [-4.972, 3.994, 15.162], [-7.643, 4.539, 15.025], [-0.108, 5.648, 15.087], [-5.519, 6.709, 15.086], [-2.29, 3.435, 15.09], [-1.171, 4.54, 17.392], [-4.401, 7.781, 17.366], [-3.311, 2.371, 17.41], [-6.574, 5.624, 17.39], [-1.709, 7.236, 17.415], [-0.62, 1.84, 17.404], [-3.862, 5.084, 17.405], [1.538, 4.001, 17.4], [-2.798, 6.155, 19.714], [2.627, 5.069, 19.743], [-4.914, 4.014, 19.728], [0.461, 2.928, 19.738], [-7.639, 4.543, 19.661], [-2.235, 3.465, 19.731], [-5.485, 6.691, 19.675], [-0.064, 5.621, 19.688]]}}], "notes_on_the_results": {"notes": ["in cells 1, 2 and 3 the two interfaces together are rich in the semiconductor's anions, as the search could choose among a face's endings and add atoms; a real contact with fewer to draw on could have another barrier", "at electron barriers under 0.11 eV the Fermi level is inside r²SCAN's own conduction band, whose electrons may hold the barrier up", "in 2 of its 3 cells the two crystals have mixed, so the interface isn't abrupt: the barrier there is that of the mixed layer found, and not of the contact's own crystal and face, and the interface energy includes the heat of that reaction, as far as this thin cell and short search let it go", "the search could add or remove atoms at the chemical potentials given, as if from a reservoir, and the interface energy includes what that gained; had the two crystals been their only source, with pure elements left over, the same cells would give 1.44 J/m², or less if those elements reacted in turn"]}, "run_times": ["structure search with the learned potential PET-MAD, 4 runs (66 to 179 atoms): 301 to 907 s each on 16 vCPUs (AMD EPYC, Intel Xeon).", "r²SCAN relaxation in our DFT code (170 atoms): 476 s on 60 vCPUs (Intel Xeon).", "r²SCAN single point in our DFT code (170 atoms): 1,179 s on 60 vCPUs (Intel Xeon).", "r²SCAN relaxation in our DFT code, 2 runs (66 to 95 atoms): 40 to 151 s each on 16 vCPUs (AMD EPYC).", "r²SCAN single point in our DFT code, 2 runs (66 to 95 atoms): 63 to 471 s each on 16 vCPUs (Intel Xeon)."]}